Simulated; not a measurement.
{"formula": "CdAlSbS", "space_group": "R3m", "property": "electronic permittivity and Born charges", "method": {"name": "HSE06 perturbation theory, with the ions held, on the structure from r²SCAN+rVV10", "program": "dft", "known_error": "In our tests of HSE06 on 19 crystals without moments, the electronic permittivity was typically 2% from the measured one, and at worst 35% too low."}, "notes": ["The indices and the reflectance, at normal incidence, hold well below the gap and above the vibrations, and the polarisability is by Clausius and Mossotti's relation. A single permittivity is a mean over directions, and the single index and the reflectance follow from the mean electronic permittivity. The principal indices are listed lowest first, and the birefringence is their spread.", "Tensors have x along a and y in the plane of a and b, and a Born tensor is that of the atom at its site's listed position, with a row for each direction of the field.", "The structure's stability wasn't tested in HSE06.", "The values leave out spin–orbit coupling.", "The remaining notes are on the crystal's structure and ground state.", "Without spin–orbit coupling, a narrow gap in r²SCAN+rVV10 of a compound of Sb, Te, Hg or Tl can be too wide as well as too narrow.", "With spin–orbit coupling a gap in r²SCAN+rVV10 is usually too narrow, so it needn't be nearer the real one than the gap without."], "caution": "Some of these results are doubtful; see the notes after them.", "values": {"electronic_permittivity": 7.3, "refractive_index": 2.7, "principal_refractive_indices": [2.664, 2.722, 2.722], "birefringence": 0.058, "reflectance_below_the_gap": 0.211, "electronic_polarisability_Å3_per_formula_unit": 17.5, "electronic_permittivity_tensor": [[7.41, 0, 0], [0, 7.41, 0], [0, 0, 7.1]], "born_charges_e": [{"site": "Cd", "mean": 2.19, "tensor": [[2.11, 0, 0], [0, 2.11, 0], [0, 0, 2.36]]}, {"site": "Al", "mean": 2.1, "tensor": [[2.06, 0, 0], [0, 2.06, 0], [0, 0, 2.18]]}, {"site": "Sb", "mean": -1.7, "tensor": [[-1.91, 0, 0], [0, -1.91, 0], [0, 0, -1.3]]}, {"site": "S", "mean": -2.59, "tensor": [[-2.27, 0, 0], [0, -2.27, 0], [0, 0, -3.24]]}]}, "structure": {"cell": {"a": 4.267, "c": 20.548}, "sites": [["Cd", "3a", 0, 0, 0], ["Al", "3a", 0, 0, 0.4883], ["Sb", "3a", 0, 0, 0.8657], ["S", "3a", 0, 0, 0.3769]], "relaxed_in": "r²SCAN+rVV10", "starting_structure": "a calculated one, made by putting other elements into a structure from the Materials Project or the Crystallography Open Database and relaxing it with the learned potential PET-OMat"}, "ground_state": {"method": "r²SCAN+rVV10", "program": "dft", "energy_above_hull_meV_per_atom": 36, "magnetic_order": "none"}, "notes_on_the_results": {"notes": ["Where the gap without exact exchange is narrow or closed, as it is here, HSE06's electronic permittivity can be far off."]}, "run_times": {"this_property": ["HSE06 single point (4 atoms, 108 k-points): 11 s on 16 vCPUs (AMD EPYC).", "HSE06 DFPT permittivity and Born charges with their ground state (4 atoms, 108 k-points, 864-point k-mesh for the field's response in a reduced basis, 2,048-point k-mesh for the sum of the electric susceptibility, 3×3×3 k-mesh for the exact exchange in that response): 5.0 min on 32 vCPUs (AMD EPYC).", "Together these used 2.7 vCPU-hours."]}}